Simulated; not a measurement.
{"step": "cyclo[CH2CH2CHCHCH]* → CpH* + H*", "abbreviations": {"CpH": "cyclopentadiene, C5H6"}, "face": "Cu(111)", "about": "Part of a network of reactions for the thermal atomic layer deposition of Cu on itself. The slab was cut from the crystal at rev-vdW-DF2's lattice (a = 3.608 Å), and is 6.2 Å thick, with its lowest 50% of atoms held. In rev-vdW-DF2's tests of this slab with Cl, CO and an adatom, a finer k-mesh than the energies' moved an energy of adsorption by up to 0.02 eV (1.4%), a wider cell (where the site was the same) by 0.03 eV (2.2%), and more held layers by 0.04 eV (3.0%), where the percentages are of those energies' mean size.", "method": "Plane-wave PAW DFT in our DFT code. rev-vdW-DF2 made the structures and vibrations, from starts that learned potentials proposed, and r²SCAN+rVV10, optB88-vdW and RPBE are single points on those structures. optB88-vdW is close kin to rev-vdW-DF2, so their agreement shows little, and RPBE has no dispersion, so it binds large fragments too weakly. A star marks what is adsorbed. Each fragment is alone in its cell on a clean face, where a film that grows is crowded and rough. Energies are electronic, with no zero-point energy unless they say so. The slab is Cu64, with its lowest 32 atoms held, in a cell of 0.90 nm² by 22.5 Å, with a dipole correction. Its k-mesh is 2×2 shifted for structures and 4×4 shifted for energies, which are extrapolated from a Gaussian smearing of 0.2 eV. Each energy had a search for lower electronic states. rev-vdW-DF2's also tested for a magnet, and the other methods have spin only where it found one. Wavenumbers are with the slab held still, so by the reduced mass the stretch of a bond to one of its atoms is too low, by up to about half where that atom is much the lighter. Reactants and products are each at their lowest found, and apart, from runs that aren't among those timed here. Atoms count as bonded within 1.22 times the sum of their covalent radii plus 0.1 Å, and hollows of different stacking aren't told apart.", "search": "The learned potential PET-MAD began 18 scans and 40 guesses with the bonds half made, and refined the lowest, which it also tried at 24 other places. Another learned potential climbed from 32 copies of the lowest tops. DFT tried 1 of the lowest paths, and a lower one may exist. Moves between sites and conformers are taken to be faster than the step. One calculator jumped between all these structures, which is the likely cause of any warning on its trajectory's energy.", "known_errors": ["Against 15 barriers of small molecules on Ru, Rh, Ir and NiAl, derived from measurements (three are those of functionals that match molecular beams, one of them RPBE), the mean absolute error was 0.41 eV (46% of the mean size) in rev-vdW-DF2, 0.50 (55%) in r²SCAN+rVV10, 0.35 (39%) in optB88-vdW and 0.16 (18%) in RPBE. On average rev-vdW-DF2 put the 7 from the gas 0.56 eV (77%) too low, the 5 splittings on the surface 0.29 eV (31%) too low and the 3 recombinations 0.28 eV (22%) too high. In rev-vdW-DF2, 29 differences between them of over 0.2 eV (0.87 on average) were 58% off, and 86% had the right sign. So rev-vdW-DF2 missed our pass mark (0.2 eV and 25%, with differences under 50% off and 85% right in sign). RPBE met it. Trends between faces are barely tested. No measured case had a halogen, a precursor or a large ligand, or was on Mo or a silicide.", "A random 162 steps were searched again on PET-MAD alone, about three times as hard and from another seed. In rev-vdW-DF2 its top was over 0.1 eV lower (about 14% of a typical barrier) in 24, and that much higher in 11. Only 10 of the lower ones were converged saddles that lead to the products, and those were at most 0.5 eV lower.", "As a test of the program alone, VASP made r²SCAN+rVV10 single points on the same structures for 1099 steps of smaller fragments without spin. Its barriers differed from our DFT code's by a mean 0.004 eV (0.6% of their mean size), and by at most 0.03."], "outcome": "The top is a saddle that was converged on DFT's forces, with a negative curvature along its mode. DFT relaxations from its two sides gave the structures before and after it. Those could stop at 0.05 eV/Å, so either may be a shelf and no true minimum.", "top_above_the_reactants_eV": {"rev-vdW-DF2": 0.62, "r²SCAN+rVV10": 0.61, "optB88-vdW": 0.66, "RPBE": 0.69, "range": "0.08 eV, 12% of their mean size (0.05 eV without RPBE)"}, "reaction_energy_eV": {"rev-vdW-DF2": 0.1, "r²SCAN+rVV10": -0.02, "optB88-vdW": 0.16, "RPBE": 0.22, "range": "0.24 eV, 192% of their mean size (0.18 eV without RPBE)", "signs": "too near zero to tell"}, "rates": {"about": "By transition-state theory, at kT/h over the highest in free energy of the top and the two sides, with no tunnelling, diffusion or count of equivalent paths. Where two fragments meet, a constant is per site, and is to be multiplied by both coverages. The adsorbate's atoms vibrate harmonically on a rigid slab, with imaginary modes and those under 50 cm⁻¹ raised to that, which understates the entropy of what is loosely bound.", "°C": [200, 300, 400], "forward": {"rev-vdW-DF2_zero_point_change_to_the_top_eV": -0.17, "rev-vdW-DF2_prefactor_over_the_top_at_300_°C_per_s": "1.0e+13", "log10_rate_constant_per_s": {"rev-vdW-DF2": [8.2, 9.1, 9.7], "r²SCAN+rVV10": [8.2, 9.1, 9.8], "optB88-vdW": [7.7, 8.7, 9.4], "RPBE": [7.4, 8.4, 9.2], "range": [0.8, 0.7, 0.6], "range_without_RPBE": [0.5, 0.4, 0.4]}}, "backward": {"rev-vdW-DF2_zero_point_change_to_the_top_eV": -0.04, "rev-vdW-DF2_prefactor_over_the_top_at_300_°C_per_s": "1.0e+13", "log10_rate_constant_per_s": {"rev-vdW-DF2": [7.9, 8.9, 9.5], "r²SCAN+rVV10": [6.7, 7.8, 8.6], "optB88-vdW": [8.0, 8.9, 9.6], "RPBE": [8.4, 9.3, 9.9], "range": [1.7, 1.5, 1.3], "range_without_RPBE": [1.3, 1.1, 1.0]}}}, "in_rev-vdW-DF2": {"apart": {"cyclo[CH2CH2CHCHCH]*": "C to 1 Cu (×2)", "CpH*": "C to 1 Cu (×4)", "H*": "H to 3 Cu"}, "along_the_path": {"before": {"eV_against_the_top_on_the_structures_mesh": -0.67, "parting_C5–H7_Å": 1.11, "bonded": "C to 1 Cu (×2)"}, "top": {"eV_against_the_top_on_the_structures_mesh": 0.0, "parting_C5–H7_Å": 1.59, "bonded": "H to 2 Cu; C to 1 Cu"}, "after": {"eV_against_the_top_on_the_structures_mesh": -0.46, "parting_C5–H7_Å": 2.8, "bonded": "H to 3 Cu"}}, "at_the_top": {"bonds_to_the_slab_Å": {"H7–Cu(s)": [1.81, 1.85], "C11–Cu(s)": [2.19]}, "own_bonds_Å": {"C1–C3": 1.43, "C3–C5": 1.43, "C5–C8": 1.52, "C1–C11": 1.42, "C8–C11": 1.52}, "bader_charge_e": -0.21, "bader_charges_e": {"C1": -0.09, "C3": -0.1, "C5": -0.06, "C8": 0.04, "C11": -0.13}, "work_function_eV": {"clean": 5.02, "with_it": 4.0}, "d_band_centre_of_the_bonded_atoms_when_clean_eV": -2.44, "largest_move_of_a_slab_atom_Å": 0.17, "wavenumbers_cm-1": "965i 52 59 81 128 197 226 421 523 615 720 742 784 794 852 871 928 940 954 1017 1037 1045 1069 1135 1226 1240 1315 1362 1392 1395 2852 2992 3059 3092 3095 3117", "structure_Å": "C1 0.00 0.00 2.33; H2 -0.73 0.82 2.32; C3 -0.34 -1.38 2.47; H4 -1.35 -1.77 2.58; C5 0.86 -2.13 2.58; H6 0.88 -3.15 2.99; H7 1.36 -2.61 1.15; C8 1.97 -1.14 2.87; H9 2.97 -1.42 2.51; H10 2.04 -1.05 3.98; C11 1.40 0.17 2.34; H12 1.87 1.12 2.59; Cu(s) 0.01 -1.99 0.12; Cu(s) 2.62 -1.98 -0.05; Cu(s) 1.37 0.29 0.16"}}, "run_times": ["a search for a fragment's poses with the learned potential PET-MAD (76 atoms): 532 s on 16 vCPUs (AMD EPYC).", "a search for a step's saddles with the learned potential PET-MAD (76 atoms): 1,605 s on 16 vCPUs (Intel Xeon).", "rev-vdW-DF2 search for a saddle and its ends in our DFT code, with the learned potential PET-MAD choosing the steps (76 atoms): 539 s on 16 vCPUs (AMD EPYC).", "rev-vdW-DF2 relaxation of a slab in our DFT code (64 atoms): 33 s on 16 vCPUs (AMD EPYC).", "rev-vdW-DF2 single point on a slab in our DFT code, with a search for lower electronic states, 3 runs (64 to 76 atoms): 61 to 1,233 s each on 16 vCPUs (AMD EPYC, Intel Xeon).", "r²SCAN+rVV10 single point on a slab in our DFT code, with a search for lower electronic states, 2 runs (64 to 76 atoms): 156 to 248 s each on 16 vCPUs (AMD EPYC, Intel Xeon).", "optB88-vdW single point on a slab in our DFT code, with a search for lower electronic states, 2 runs (64 to 76 atoms): 51 to 54 s each on 16 vCPUs (AMD EPYC).", "RPBE single point on a slab in our DFT code, with a search for lower electronic states, 2 runs (64 to 76 atoms): 42 to 48 s each on 16 vCPUs (AMD EPYC).", "searches for saddles and their ends with a learned potential, and not DFT (76 atoms): 16 s on one shared H100.", "rev-vdW-DF2 force constants of an adsorbate by finite differences in our DFT code, 2 runs (76 atoms): 410 to 2,599 s each on 16 vCPUs (AMD EPYC, Intel Xeon)."]}